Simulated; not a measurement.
{"formula": "CoP4O12", "space_group": "P-1", "property": "band gap", "method": {"name": "HSE06, without phonons or spin–orbit coupling", "program": "dft", "known_error": "In our tests on 44 magnetic insulators of 3d metals, HSE06 missed the measured gap, mostly an edge of absorption, by 0.7 eV on average, and was usually too wide."}, "notes": ["The least direct gap is taken within one spin.", "HSE06's band edges were sought on its k-mesh, at points where the ground state's bands lie at or near their edges, and where its own levels pointed to a narrower gap. So a place that symmetry doesn't fix is usually taken from those bands, and is only rough.", "Coordinates of k are in the reciprocal axes of the conventional cell.", "The remaining notes are on the crystal's structure and ground state.", "r²SCAN+U can choose the wrong magnetic order, or give one to a crystal that really has none.", "With a U, an order of the d orbitals can distort a crystal far more than it really does."], "caution": "The crystal's structure or ground state is in some doubt; see the notes after the results.", "values": {"band_gap_eV": 2.29, "gap_type": "indirect, but nearly direct", "valence_top_at": "near k = (0.29, 0.07, −0.43)", "conduction_bottom_at": "zone-boundary point k = (0.5, 0.5, 0)", "least_direct_gap_eV": 2.3, "least_direct_gap_at": "zone-boundary point k = (0.5, 0.5, 0)", "sizes_of_the_largest_moments_within_atomic_spheres_μB": {"Co": 3.18, "O": 0.36}}, "structure": {"cell": {"a": 4.948, "b": 9.394, "c": 10.382, "alpha": 72.81, "beta": 86.44, "gamma": 83.53}, "sites": [["Co", "1a", 0, 0, 0], ["Co", "1g", 0, 0.5, 0.5], ["P", "2i", 0.1523, 0.262, 0.103], ["P", "2i", 0.2658, 0.6217, 0.7189], ["P", "2i", 0.4662, 0.7246, 0.4505], ["P", "2i", 0.4782, 0.9747, 0.1993], ["O", "2i", 0.0625, 0.2011, 0.9961], ["O", "2i", 0.0917, 0.5223, 0.6799], ["O", "2i", 0.1048, 0.7229, 0.8004], ["O", "2i", 0.2215, 0.024, 0.8258], ["O", "2i", 0.2316, 0.3149, 0.537], ["O", "2i", 0.288, 0.4031, 0.0503], ["O", "2i", 0.3098, 0.6186, 0.4107], ["O", "2i", 0.3257, 0.9166, 0.1094], ["O", "2i", 0.3407, 0.7545, 0.5863], ["O", "2i", 0.3474, 0.137, 0.2036], ["O", "2i", 0.4176, 0.8898, 0.354], ["O", "2i", 0.4772, 0.46, 0.213]], "relaxed_in": "r²SCAN+U (U = 2.3 eV on Co)", "starting_structure": "a calculated one from the Alexandria database"}, "ground_state": {"method": "r²SCAN+U", "program": "dft", "energy_above_hull_meV_per_atom": 84, "band_gap_eV": 1.25, "magnetic_order": "ferrimagnetic", "kind_of_order_is_decided_in_this_method": false}, "notes_on_the_results": {"notes": ["Both edges belong to the minority spin.", "The remaining notes are on the crystal's structure and ground state.", "The crystal's relaxation moved far from the starting structure.", "The crystal's relaxation began in space group C2/m with 34 atoms in the primitive cell, and didn't keep that symmetry.", "The magnetic order is undecided, since the order that was lowest in rougher runs has no final run on this structure.", "The pattern of the opposed spins is in doubt, since the order that was lowest in rougher runs seems to lack a change of structure by which the ground state gained."]}, "run_times": {"this_property": ["HSE06 single point with band energies (34 atoms, 20 k-points, bands at 9 k-points, spin-polarised): 2.3 min on 16 vCPUs (AMD EPYC)."]}}